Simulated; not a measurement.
{"formula": "Ca3H5Br", "space_group": "Cmcm", "property": "band gap", "method": {"name": "HSE06, without phonons or spin–orbit coupling, but for the values that name the coupling", "program": "dft", "known_error": "In our tests on 150 semiconductors to which it gave 1 to 4 eV, HSE06 missed the measured gap by 0.3 eV on average, and was up to about 1 eV too narrow in ionic ones."}, "notes": ["HSE06's band edges were sought on its k-mesh, at points where the ground state's bands lie at or near their edges, and where its own levels pointed to a narrower gap. So a place that symmetry doesn't fix is usually taken from those bands, and is only rough.", "Coordinates of k are in the reciprocal axes of the conventional cell."], "structure": {"cell": {"a": 3.752, "b": 12.339, "c": 10.989}, "sites": [["Ca", "4c", 0, 0.087, 0.25], ["Ca", "8f", 0, 0.3759, 0.0375], ["H", "4a", 0, 0, 0], ["H", "8f", 0, 0.1928, 0.0658], ["H", "8f", 0, 0.4569, 0.6419], ["Br", "4c", 0, 0.8328, 0.25]], "relaxed_in": "r²SCAN", "starting_structure": "a calculated one from the Alexandria database"}, "values": {"band_gap_eV": 3.11, "gap_type": "indirect", "valence_top_at": "zone-boundary point k = (0, 1, 0)", "conduction_bottom_at": "near k = (0.53, 0, 0)", "least_direct_gap_eV": 3.58, "least_direct_gap_at": "Γ", "band_gap_with_spin_orbit_eV": 3.11}, "ground_state": {"method": "r²SCAN", "program": "dft", "energy_above_hull_meV_per_atom": 21, "band_gap_eV": 2.65, "magnetic_order": "none"}, "notes_on_the_results": {"notes": ["Spin–orbit coupling doesn't change the gap in r²SCAN on this structure, and so is taken not to change HSE06's."]}, "run_times": {"this_property": ["HSE06 single point with band energies (18 atoms, 48 k-points, bands at 1 k-point): 8 s on 16 vCPUs (AMD EPYC).", "r²SCAN+SOC single point with band energies (18 atoms, 48 k-points, with a search for the band edges over many further k-points): 6 s on 16 vCPUs (AMD EPYC).", "Together these used 3.7 vCPU-minutes.", "Of these, the runs added for a study of the band edges with spin–orbit coupling (methods run: r²SCAN+SOC) used 96 vCPU-seconds.", "A calculation may also rest on runs that weren't added for it."]}}